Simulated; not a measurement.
{"film": "Rh", "face": "Rh(211)", "precursor": "Rh(acac)(CO)2", "co_reactants": ["SiH4"], "abbreviations": {"Hacac": "acetylacetone (enol), C5H8O2", "acac": "acetylacetonate, C5H7O2"}, "about": "A calculated cycle of thermal atomic layer deposition (ALD), in growth on one face of the film itself, so it says nothing of nucleation on another material. Its values are calculated, and use a measurement only where they say so. The precursor and the process may never have been tried, and volatility wasn't calculated. * marks an adsorbed species, (g) a gas and (s) a solid. Formulas show which atoms are joined, and no multiple bonds.", "caveat": "In rev-vdW-DF2's tests of this slab with Cl, CO and an adatom, a finer k-mesh than the energies' moved an energy of adsorption by up to 0.02 eV (1.3%), a wider cell (where the site was the same) by 0.006 eV (0.4%), and more held layers by 0.03 eV (1.7%), where the percentages are of those energies' mean size. The clean slab has no moment in rev-vdW-DF2, but r²SCAN+rVV10 has a magnetic state that is 2 meV an atom lower, which isn't used.", "series": ["Thermal ALD on Rh(211) with SiH4, in which the metal's precursor changes", "Thermal ALD on Rh(211) from Rh(acac)(CO)2, in which the co-reactant changes", "Thermal ALD from Rh(acac)(CO)2 and SiH4, in which the film or its face changes"], "conditions": "Rh(acac)(CO)2 at 10 Pa for 2 s, then SiH4 at 100 Pa for 10 s, each followed by 5 s in vacuum.", "method": {"slab": "The slab was cut from the crystal at rev-vdW-DF2's lattice (a = 3.811 Å), and is 8.4 Å thick, with its lowest 50% of atoms held. It has (111) terraces three atoms wide, between (100) steps.", "dft": "Plane-wave PAW DFT in our DFT code. Each adsorbed fragment and each step was calculated alone on a slab about 11 to 14 Å wide. Learned potentials proposed poses and paths, and rev-vdW-DF2 gave the structures and the adsorbates' harmonic vibrations. r²SCAN+rVV10, optB88-vdW and RPBE are single points on those. optB88-vdW is close kin to rev-vdW-DF2, so their agreement shows little. RPBE has no dispersion, and can leave a molecule unbound on those structures, which acts as a false barrier to its landing, so its kinetics means little for bulky precursors.", "network": "The steps were listed by rule: the loss of each ligand, the scissions of small fragments, chosen transfers of H and of ligands, and the ways to volatile products. A step outside that list may be faster. A metal complex or silane that any of our cycles doses is taken only in the pose in which it lands, even where a step makes it on the face. Some have a form that is lower by 0.2 to about 2 eV, so such a step can be far too slow. A larger ligand breaks down only by the one or two routes that a rough search with the learned potential PET-MAD found easiest, and takes H in one order. That choice matters: for one Ru precursor, adding other cycles' carbon fragments cut the growth 7 to 600 times, and the precursor's own deposition thousands of times.", "rates": "Harmonic transition-state theory, on the adsorbates' own modes less a saddle's lowest, with those under 50 cm⁻¹ raised to that, and ideal gases with their full entropy. There's no tunnelling, and equivalent paths count once. Diffusion and a molecule's landing in its adsorbed state are assumed to have no barrier. An atom joins or leaves a solid, with no barrier, as a bare adatom. On a flat face a lone one usually lies well above the solid, so the last ligand may leave more easily at a real step or island. A metal atom can also do so with one of the face's O, as at a kink, and in a further run with one halogen. Either can give etching, which may or may not be real. Where DFT's layers of a compound film's own elements, or of Al or Zn, gather into islands, atoms also pass straight between those and the solids, which can speed etching as well as growth, though a step's values are a lone adatom's. Other atoms first have to leave theirs.", "simulation": "Our own mean-field rate equations, with 15 sites a nm² and nothing fitted to measurements, ran from the clean face for up to 100 cycles. Residues can go on building up for thousands, so even a growth that isn't marked as still changing may later fall, or stop. By-products never return, one with a metal, Si or B but no C or H leaves no faster than its vapour pressure in that functional allows (where it isn't also a reactant, and the calculated solids and 100 Pa of O2 can make it up; RPBE's is often many powers of ten above the others', and can give false etching), and the face keeps its structure. In a cycle, residues stay on top and block the face, and a solid that their chemical potentials favour is only noted. The precursor was also run by itself, on the steps that all its cycles on this face share, and once more with its metal's carbides, nitrides, oxides and phosphides free to grow and one atomic layer of the film within reach. Any carbon of its own can also become graphite, with no barrier, in a third such run, and in no other. In those three its own O, and its N except on a nitride, are crowded as its other fragments are. No other solid has a surface of its own, so the model can miss the growth of an oxide that ends a real window. The cycles ended sooner only where they repeated exactly, or were very slow to integrate. Any others are marked as still changing if their deposit varied by over 5% plus 0.005 atoms a nm² in the last 30, unless they swing. A swing's mean can depend on the time steps. Si or B that nothing takes up stays adsorbed, so its dose limits itself by assumption. Bare foreign adatoms that are under 1e-20 a site name no solid, unless the face also holds islands of them, or bare carbon chains.", "crowding": "A fragment's binding weakens as in DFT's layers of it, or of one with the same two or more atoms other than H, and steeply beyond the densest, which a small cell can make too sharp for a large ligand. Any other, and NH3, is raised by the layer's spreading pressure times its van der Waals footprint, and if it's volatile by at most its binding. Any attraction in DFT's layers is left out, unless single atoms gather into islands. A gas with a calculated vapour pressure counts as volatile above 1e-4 Pa, a sharp switch that can itself start or stop the growth. Only this cycle's own layers lend their curves, so another cycle on this face may crowd the same fragment differently. A molecule that may lie on top of the layer takes almost no room, so one that evaporates slowly can pile up past a layer. A metal complex's saddle is raised as its reactants are, and any other by the mean of its two sides. There are no hydrogen bonds between unlike species, so NH3 and H2O are hindered too much. In 5678 of our rev-vdW-DF2 calculations of a fragment or a saddle in a layer of another, made after this rule was chosen, the mean rise was 0.52 eV, and 0.80 eV by this rule, whose mean error was 0.50 eV (77% of the rises' mean size). 40% of those layers were of O, CO, Cl or F, and 75% on pure metals. A full layer can jam, since a step's products need their whole size in it, which can give a false lack of growth. Growth can be very sensitive to those sizes: making one residue 7% smaller cut one cycle's a hundredfold, and giving fragments that differ only in H their own sizes, in place of one, moved some onsets by over 200 K, in several functionals alike. The model also assumes that H crowds only H, that bare metal atoms crowd only each other, that a co-reactant's own O, N, halogen, Si, B, Al or Zn species crowd only each other (but for O beside a halide or oxide precursor), and that all the rest crowd each other. In DFT's layers those groups do crowd each other. The assumption stands in for a real layer's defects and for reactions on top of it, so the groups' amounts can add up to more than a real face holds. One further run has a single group. Where a layer was calculated in two cells, and its lone fragment binds more strongly in the wider one than in the narrower, that gain is left out, as is any smaller repulsion."}, "checks_against_measurements": ["This model missed our pass mark against published processes (70% of each outcome right, and temperatures within 50 K, better than guessing their median and 75% in order). So did an earlier version, whose cases guided its changes. It ran at its own doses, on flat faces, and is fitted to no case, but wasn't built blind to any. Growth counted, self-limited or not, at any temperature that the paper tried, unless one foreign solid stayed favoured. The figures are rev-vdW-DF2's. Its new cases are too few for a pass. Of 6 processes that grew the metal, it grew it in 3, but all of those are just old cases with one more dose. In 6 that grew an oxide or a nitride, it grew no metal, but nothing else either. For 7 precursors, its temperatures of decomposition were a mean 219 K from the published ones (42% of the absolute temperature; +162 K with its sign), or 120 K (23%; +40 K) if their carbon can become graphite, against 85 K for guessing their median. Many of the published ones are only upper bounds, and one is disputed. On the old cases, which are no test of the changes, it grew the metal in 19 of the 24 that did (RPBE in 4, and rev-vdW-DF2 in 2 if every adsorbate crowds every other), and wrongly in 3 of the 11 that didn't. It was off by 78 K (16%; +58 K) in 18 lowest reported temperatures of growth, against 47 K for guessing, and by 267 K (50%; +255 K) in 8 of decomposition, or 126 K (24%; +37 K) with graphite, against 86 K. Temperatures outside 50 to 650 °C count as those ends, and without graphite 9 of the 15 precursors didn't decompose below 650 °C. Most of the processes that grew the metal burn the ligands of Ru, Rh or Ir, and none confirms the model's growth from a chloride, or of a silicide or an aluminide.", "Against the tabulated enthalpies of 26 whole reactions of 12 precursors (halides, carbonyls and RuO₄), for each molecule of precursor, the mean absolute error was 1.57 eV (47% of the mean size) in rev-vdW-DF2, 1.59 (47%) in r²SCAN+rVV10, 1.94 (57%) in optB88-vdW and 1.76 (52%) in RPBE. Every one was too far uphill in every method, so the methods' spread doesn't show this error. VASP repeated three of them in all but RPBE, and was a further 0.05 to 0.36 eV uphill (2% to 13% of the error). In rev-vdW-DF2, 93 differences between them of over 0.3 eV (5.1 on average) were 15% off, and 95% had the right sign. So rev-vdW-DF2 missed our pass mark (0.5 eV and 15%). For 3 that burn two precursors' ligands, the mean absolute error was 5.53 eV (8.9% of the mean size) in rev-vdW-DF2, 4.46 (7.1%) in r²SCAN+rVV10, 5.67 (9.1%) in optB88-vdW and 4.88 (7.8%) in RPBE. So rev-vdW-DF2 missed our pass mark (the same).", "Against 15 barriers of small molecules on Ru, Rh, Ir and NiAl, derived from measurements (three are those of functionals that match molecular beams, one of them RPBE), the mean absolute error was 0.41 eV (46% of the mean size) in rev-vdW-DF2, 0.50 (55%) in r²SCAN+rVV10, 0.35 (39%) in optB88-vdW and 0.16 (18%) in RPBE. On average rev-vdW-DF2 put the 7 from the gas 0.56 eV (77%) too low, the 5 splittings on the surface 0.29 eV (31%) too low and the 3 recombinations 0.28 eV (22%) too high. In rev-vdW-DF2, 29 differences between them of over 0.2 eV (0.87 on average) were 58% off, and 86% had the right sign. So rev-vdW-DF2 missed our pass mark (0.2 eV and 25%, with differences under 50% off and 85% right in sign). RPBE met it. Trends between faces are barely tested. No measured case had a halogen, a precursor or a large ligand, or was on Mo or a silicide.", "Against 9 binding energies of H, O and small molecules on Ru, Rh and Ir, derived from measurements, the mean absolute error was 0.33 eV (29% of the mean size) in rev-vdW-DF2, 0.49 (43%) in r²SCAN+rVV10, 0.33 (29%) in optB88-vdW and 0.29 (25%) in RPBE. In rev-vdW-DF2, all of them were too strong. RPBE's error is mostly that of NH₃ and two alkanes, which it binds too weakly or not at all. In rev-vdW-DF2, 7 differences between them of over 0.2 eV (0.61 on average) were 25% off, and 100% had the right sign. So rev-vdW-DF2 missed our pass mark (0.2 eV and 25%, with differences under 50% off and 85% right in sign). Trends between faces are barely tested. No measured case had a halogen, a precursor or a large ligand, or was on Mo or a compound."], "this_network": {"fragments": 66, "steps": {"with a saddle": 91, "with no saddle on their lowest proposed path": 2, "with an estimated top": 1, "dropped, since a fragment of theirs falls apart by itself": 1}, "layers": 14}, "how_steps_are_given": "Each functional's list is the reaction energy and the barrier (electronic, in eV), and log10 of the rate constant per second at 200, 300 and 400 °C. All are for the bare face, and count from reactants that lie apart, so crowding changes them. A rate is the constant times each reactant's coverage, and a landing's is for one site at its dose's pressure. The bonds and the prefactor are rev-vdW-DF2's, and the prefactor goes with the electronic barrier at 300 °C. The lists of fastest steps rank only scissions, chosen transfers and desorption, and not additions or most other reverse steps, which may be faster.", "cycle": {"simulation": "rev-vdW-DF2's at 400 °C", "outcome": "no growth of Rh, with solid Si favoured", "route": "A closed route for one unit of film, which doesn't run at any useful rate. It's pieced together from the commonest steps in any of that simulation's cycles, with a preference for taking up a co-reactant and for ordinary by-products.", "net": {"reaction": "Rh(acac)(CO)2(g) + 1/2 SiH4(g) → Rh(s) + 1/2 SiH3OC(CH3)(CHC(CH3)(O))(g) + 2 CHCOH(g) + 1/2 CO2(g)", "electronic energy, and free energy at 200, 300 and 400 °C with each gas at 1 bar, in eV": {"rev-vdW-DF2": [4.83, 3.51, 3.25, 2.99], "r²SCAN+rVV10": [5.08, 3.75, 3.5, 3.24], "optB88-vdW": [4.95, 3.62, 3.37, 3.11], "RPBE": [4.99, 3.66, 3.41, 3.15]}, "agreement": "The functionals agree on the sign at 300 °C, where they differ by up to 0.25 eV, or 7% of its mean size.", "by_other_methods": {"about": "Enthalpy at 298 K, partly from measurement. The gases and the solid's free atoms are in each method, in Gaussians, with rev-vdW-DF2's vibrations. The atoms condense by their elements' measured enthalpies of sublimation (CRC Handbook, 2000), and a compound forms from its elements in rev-vdW-DF2. It has no spin–orbit coupling, whose lowering of a heavy atom would put deposition further downhill. No rate or simulation uses it. Against the tabulated enthalpies of 12 reductions of gaseous halides and oxides by H₂, the mean absolute error was 0.46 eV (20% of the mean size) in ωB97M-V, 0.55 (23%) in ωB97M(2) and 0.35 (15%) in CCSD(T). So ωB97M-V missed our pass mark (0.5 eV and 15%). On the 26 reactions by which the slabs' methods were checked, the mean absolute error was 0.72 eV (21% of the mean size) in ωB97M-V, 0.85 (25%) in ωB97M(2) and 0.32 (9.4%) in CCSD(T). On the 3 that burn ligands, the mean absolute error was 1.68 eV (2.7% of the mean size) in ωB97M-V, 1.68 (2.7%) in ωB97M(2) and 0.32 (2.1%) in CCSD(T) (on the 1 that gave a value). No scored case had Rh or Ir.", "enthalpy_at_25_°C_eV": {"CCSD(T)": 4.52, "ωB97M-V": 4.06, "ωB97M(2)": 4.75}}}, "doses": [{"dose": "Rh(acac)(CO)2", "sum": "Rh(acac)(CO)2(g) + 2 CHC* + 1/2 Si* → Rh(s) + 1/2 SiH3OC(CH3)(CHC(CH3)(O))(g) + 2 CHCOH(g) + 1/2 CO2(g) + 2 C2*", "steps": [{"step": "Rh(acac)(CO)2(g) → Rh(acac)(CO)2*", "rev-vdW-DF2": [-4.12, 0.0, 3.7, 3.7, 3.6], "r²SCAN+rVV10": [-4.77, 0.0, 3.7, 3.7, 3.6], "optB88-vdW": [-4.07, 0.0, 3.7, 3.7, 3.6], "RPBE": [-1.68, 0.0, 3.7, 3.7, 3.6]}, {"step": "Rh(acac)(CO)2* → Rh(CH3C(O)CHC(CH2)O)(CO)2* + H*", "times": "1/2", "rev-vdW-DF2": [-0.28, 0.53, 8.1, 8.8, 9.3], "r²SCAN+rVV10": [-0.4, 0.47, 8.7, 9.3, 9.8], "optB88-vdW": [-0.18, 0.67, 6.5, 7.5, 8.2], "RPBE": [0.03, 0.84, 4.7, 6.0, 7.0], "bonds_at_the_saddle": "C–H 1.47 Å", "log10_prefactor": 13.4}, {"step": "Rh(CH3C(O)CHC(CH2)O)(CO)2* → Rh(CO)2* + CH3C(O)CHC(CH2)O*", "times": "1/2", "rev-vdW-DF2": [-0.23, 0.62, 5.3, 6.5, 7.3], "r²SCAN+rVV10": [-0.25, 0.65, 5.0, 6.2, 7.1], "optB88-vdW": [-0.2, 0.56, 6.0, 7.0, 7.7], "RPBE": [-0.37, 0.61, 5.4, 6.6, 7.3], "bonds_at_the_saddle": "Rh–O 3.41 Å", "log10_prefactor": 11.9}, {"step": "Rh(acac)(CO)2* → Rh(CO)2* + acac*", "times": "1/2", "rev-vdW-DF2": [-0.29, 0.33, 9.1, 9.7, 10.1], "r²SCAN+rVV10": [-0.34, 0.34, 9.0, 9.6, 10.0], "optB88-vdW": [-0.22, 0.36, 8.8, 9.4, 9.9], "RPBE": [-0.38, 0.39, 8.5, 9.2, 9.7], "bonds_at_the_saddle": "Rh–O 2.88 Å", "log10_prefactor": 12.6}, {"step": "CH3C(O)CHC(CH2)O* → CH2C(O)CHC(CH2)O* + H*", "times": "1/2", "rev-vdW-DF2": [-0.23, 0.53, 8.3, 9.0, 9.6], "r²SCAN+rVV10": [-0.37, 0.48, 8.8, 9.4, 9.9], "optB88-vdW": [-0.19, 0.59, 7.7, 8.5, 9.2], "RPBE": [0.18, 0.84, 5.0, 6.4, 7.3], "bonds_at_the_saddle": "C–H 1.42 Å", "log10_prefactor": 13.7}, {"step": "CH2C(O)CHC(CH2)O* → CH2C(O)CHC(CH)O* + H*", "times": "1/2", "rev-vdW-DF2": [-0.08, 0.58, 8.1, 9.0, 9.6], "r²SCAN+rVV10": [-0.18, 0.55, 8.4, 9.3, 9.8], "optB88-vdW": [0.03, 0.69, 6.9, 8.0, 8.8], "RPBE": [0.11, 0.78, 6.0, 7.3, 8.1], "bonds_at_the_saddle": "C–H 1.61 Å", "log10_prefactor": 14.1}, {"step": "CH2C(O)CHC(CH)O* → CH2C(O)CHC(C)O* + H*", "times": "1/2", "rev-vdW-DF2": [-0.25, 0.59, 8.3, 9.2, 9.8], "r²SCAN+rVV10": [-0.29, 0.62, 8.0, 9.0, 9.6], "optB88-vdW": [-0.18, 0.69, 7.2, 8.3, 9.1], "RPBE": [-0.32, 0.57, 8.6, 9.4, 10.0], "bonds_at_the_saddle": "C–H 1.46 Å", "log10_prefactor": 14.4}, {"step": "CH2C(O)CHC(C)O* → CHC(O)CHC(C)O* + H*", "times": "1/2", "rev-vdW-DF2": [0.17, 0.86, 5.3, 6.6, 7.6], "r²SCAN+rVV10": [0.09, 0.85, 5.4, 6.7, 7.7], "optB88-vdW": [0.29, 0.99, 4.0, 5.6, 6.7], "RPBE": [0.39, 1.09, 2.9, 4.7, 6.0], "bonds_at_the_saddle": "C–H 1.61 Å", "log10_prefactor": 14.2}, {"step": "CHC(O)CHC(C)O* → CC(O)CHC(C)O* + H*", "times": "1/2", "rev-vdW-DF2": [-0.59, 0.54, 9.0, 9.8, 10.4], "r²SCAN+rVV10": [-0.66, 0.52, 9.1, 9.9, 10.4], "optB88-vdW": [-0.49, 0.62, 8.1, 9.0, 9.7], "RPBE": [-0.63, 0.51, 9.3, 10.0, 10.6], "bonds_at_the_saddle": "C–H 1.53 Å", "log10_prefactor": 14.5}, {"step": "CC(O)CHC(C)O* → CHC(C)O* + CCO*", "times": "1/2", "rev-vdW-DF2": [0.15, 1.38, 0.2, 2.7, 4.5], "r²SCAN+rVV10": [0.2, 1.6, -2.2, 0.8, 2.8], "optB88-vdW": [0.11, 1.29, 1.1, 3.5, 5.1], "RPBE": [-0.28, 1.0, 4.3, 6.1, 7.3], "bonds_at_the_saddle": "C–C 1.95 Å", "log10_prefactor": 14.8}, {"step": "Rh(CO)2* → Rh(CO)* + CO*", "rev-vdW-DF2": [-0.12, 0.19, 10.4, 10.7, 11.0], "r²SCAN+rVV10": [-0.1, 0.2, 10.3, 10.7, 10.9], "optB88-vdW": [-0.12, 0.18, 10.5, 10.9, 11.1], "RPBE": [-0.19, 0.2, 10.3, 10.7, 11.0], "bonds_at_the_saddle": "Rh–C 2.98 Å", "log10_prefactor": 12.4}, {"step": "CHC(C)O* → CCO* + CH*", "times": "1/2", "rev-vdW-DF2": [-0.44, 0.91, 4.3, 5.9, 7.1], "r²SCAN+rVV10": [-0.55, 0.96, 3.8, 5.5, 6.7], "optB88-vdW": [-0.31, 1.03, 3.0, 4.9, 6.2], "RPBE": [-0.28, 1.11, 2.2, 4.2, 5.6], "bonds_at_the_saddle": "C–C 1.88 Å", "log10_prefactor": 13.9}, {"step": "Rh(CO)* → Rh* + CO*", "rev-vdW-DF2": [-0.03, 0.23, 10.4, 10.9, 11.2], "r²SCAN+rVV10": [-0.03, 0.24, 10.4, 10.9, 11.2], "optB88-vdW": [-0.07, 0.19, 10.9, 11.3, 11.5], "RPBE": [-0.05, 0.16, 11.2, 11.5, 11.7], "bonds_at_the_saddle": "Rh–C 2.53 Å", "log10_prefactor": 12.9}, {"step": "CHC* → C2* + H*", "times": "2", "rev-vdW-DF2": [0.39, 1.05, 3.4, 5.1, 6.4], "r²SCAN+rVV10": [0.32, 1.05, 3.4, 5.2, 6.4], "optB88-vdW": [0.44, 1.11, 2.7, 4.6, 5.9], "RPBE": [0.48, 1.13, 2.5, 4.5, 5.8], "bonds_at_the_saddle": "C–H 1.56 Å", "log10_prefactor": 14.4}, {"step": "CO* → C* + O*", "times": "1/2", "rev-vdW-DF2": [0.45, 1.7, -5.8, -2.8, -0.6], "r²SCAN+rVV10": [0.34, 1.67, -5.5, -2.5, -0.4], "optB88-vdW": [0.59, 1.78, -6.7, -3.5, -1.2], "RPBE": [0.75, 2.07, -9.8, -6.0, -3.4], "bonds_at_the_saddle": "C–O 2.04 Å", "log10_prefactor": 12.2}, {"step": "CO* + O* → CO2*", "times": "1/2", "rev-vdW-DF2": [0.62, 1.23, -1.0, 1.3, 2.9], "r²SCAN+rVV10": [0.47, 1.14, -0.1, 2.0, 3.5], "optB88-vdW": [0.7, 1.29, -1.7, 0.7, 2.4], "RPBE": [1.05, 1.63, -5.2, -2.2, -0.1], "bonds_at_the_saddle": "C–O 1.89 Å", "log10_prefactor": 12.1}, {"step": "CO2* → CO2(g)", "times": "1/2", "rev-vdW-DF2": [0.69, 0.69, 9.2, 10.5, 11.4], "r²SCAN+rVV10": [1.05, 1.05, 5.5, 7.4, 8.7], "optB88-vdW": [0.61, 0.61, 10.0, 11.2, 11.9], "RPBE": [-0.37, 0.0, 13.0, 13.1, 13.1], "log10_prefactor": 16.6}, {"step": "CH* → C* + H*", "times": "1/2", "rev-vdW-DF2": [-0.16, 0.72, 6.8, 7.9, 8.7], "r²SCAN+rVV10": [-0.24, 0.72, 6.8, 7.9, 8.7], "optB88-vdW": [-0.09, 0.81, 5.8, 7.1, 8.0], "RPBE": [-0.11, 0.77, 6.2, 7.5, 8.3], "bonds_at_the_saddle": "C–H 1.37 Å", "log10_prefactor": 14.2}, {"step": "CO* + C* → CCO*", "rev-vdW-DF2": [0.96, 1.41, -2.0, 0.7, 2.5], "r²SCAN+rVV10": [1.08, 1.55, -3.4, -0.5, 1.5], "optB88-vdW": [0.93, 1.38, -1.6, 1.0, 2.7], "RPBE": [1.0, 1.44, -2.3, 0.4, 2.3], "bonds_at_the_saddle": "C–C 1.90 Å", "log10_prefactor": 13.1}, {"step": "CCO* + H* → CCOH*", "times": "2", "rev-vdW-DF2": [0.13, 1.21, 0.1, 2.3, 3.9], "r²SCAN+rVV10": [0.17, 1.33, -1.1, 1.3, 3.0], "optB88-vdW": [0.14, 1.26, -0.4, 1.9, 3.5], "RPBE": [0.16, 1.39, -1.7, 0.8, 2.6], "bonds_at_the_saddle": "O–H 1.42 Å", "log10_prefactor": 13.0}, {"step": "CCOH* + H* → CHCOH*", "times": "2", "rev-vdW-DF2": [0.21, 0.57, 6.9, 8.0, 8.7], "r²SCAN+rVV10": [0.24, 0.61, 6.4, 7.6, 8.4], "optB88-vdW": [0.15, 0.58, 6.8, 7.9, 8.6], "RPBE": [0.29, 0.58, 6.7, 7.9, 8.6], "bonds_at_the_saddle": "C–H 1.57 Å", "log10_prefactor": 13.0}, {"step": "CHCOH* → CHCOH(g)", "times": "2", "rev-vdW-DF2": [3.81, 3.81, -21.6, -14.7, -9.8], "r²SCAN+rVV10": [4.22, 4.22, -26.0, -18.3, -12.9], "optB88-vdW": [3.66, 3.66, -20.0, -13.3, -8.7], "RPBE": [2.75, 2.75, -10.3, -5.3, -1.8], "log10_prefactor": 18.8}, {"step": "Si* + H* → SiH*", "times": "1/2", "rev-vdW-DF2": [0.36, 0.37, 8.8, 9.6, 10.2], "r²SCAN+rVV10": [0.36, 0.38, 8.8, 9.6, 10.2], "optB88-vdW": [0.33, 0.37, 9.2, 9.9, 10.4], "RPBE": [0.31, 0.34, 9.4, 10.1, 10.6], "bonds_at_the_saddle": "Si–H 2.02 Å", "log10_prefactor": 12.9}, {"step": "acac* + SiH* → SiHOC(CH3)(CHC(CH3)(O))*", "times": "1/2", "rev-vdW-DF2": [0.43, 0.75, 5.1, 6.5, 7.5], "r²SCAN+rVV10": [0.4, 0.89, 3.6, 5.2, 6.4], "optB88-vdW": [0.45, 0.7, 5.6, 6.9, 7.8], "RPBE": [0.77, 0.84, 4.1, 5.7, 6.8], "bonds_at_the_saddle": "O–Si 2.19 Å", "log10_prefactor": 13.1}, {"step": "SiHOC(CH3)(CHC(CH3)(O))* + 2 H* → SiH3OC(CH3)(CHC(CH3)(O))*, with no saddle by assumption", "times": "1/2", "note": "Many starts of SiH3OC(CH3)(CHC(CH3)(O))* fell apart as they relaxed on the learned potential PET-MAD, so the simulation lets it split and rejoin with no saddle, beside any path that has one. DFT didn't test that.", "reaction_energy_eV": {"rev-vdW-DF2": 2.51, "r²SCAN+rVV10": 2.96, "optB88-vdW": 2.2, "RPBE": 1.97}}, {"step": "SiH3OC(CH3)(CHC(CH3)(O))* → SiH3OC(CH3)(CHC(CH3)(O))(g)", "times": "1/2", "rev-vdW-DF2": [2.39, 2.39, -6.4, -2.1, 1.0], "r²SCAN+rVV10": [2.83, 2.83, -11.1, -5.9, -2.3], "optB88-vdW": [2.43, 2.43, -6.8, -2.4, 0.7], "RPBE": [0.66, 0.66, 12.0, 13.1, 13.1], "log10_prefactor": 19.0}, {"step": "Rh* → Rh(s)", "reaction_energy_eV": {"rev-vdW-DF2": -0.4, "r²SCAN+rVV10": -0.39, "optB88-vdW": -0.38, "RPBE": -0.34}}]}, {"dose": "SiH4", "sum": "1/2 SiH4(g) + 2 C2* → 2 CHC* + 1/2 Si*", "steps": [{"step": "SiH4(g) → SiH* + 3 H*", "times": "1/2", "note": "No minimum was found for SiH4*, whose pieces stand for it.", "rev-vdW-DF2": [-4.35, 0.0, 5.2, 5.1, 5.1], "r²SCAN+rVV10": [-4.97, 0.0, 5.2, 5.1, 5.1], "optB88-vdW": [-4.04, 0.0, 5.2, 5.1, 5.1], "RPBE": [-3.47, 0.0, 5.2, 5.1, 5.1]}, {"step": "SiH* → Si* + H*", "times": "1/2", "rev-vdW-DF2": [-0.36, 0.01, 13.0, 13.1, 13.1], "r²SCAN+rVV10": [-0.36, 0.01, 13.0, 13.1, 13.1], "optB88-vdW": [-0.33, 0.04, 13.0, 13.1, 13.1], "RPBE": [-0.31, 0.03, 13.0, 13.1, 13.1], "bonds_at_the_saddle": "Si–H 2.02 Å", "log10_prefactor": 13.2}, {"step": "C2* + H* → CHC*", "times": "2", "rev-vdW-DF2": [-0.39, 0.66, 6.0, 7.2, 8.1], "r²SCAN+rVV10": [-0.32, 0.73, 5.3, 6.6, 7.6], "optB88-vdW": [-0.44, 0.67, 5.9, 7.2, 8.0], "RPBE": [-0.48, 0.65, 6.1, 7.3, 8.2], "bonds_at_the_saddle": "C–H 1.56 Å", "log10_prefactor": 13.1}]}]}, "competing_reactions": {"fastest_steps_of_each_reactant_and_ligand": {"Rh(acac)(CO)2*": [{"step": "Rh(acac)(CO)2* → Rh(acac)(CO)* + CO*", "rev-vdW-DF2": [-0.26, 0.12, 11.9, 12.1, 12.2], "r²SCAN+rVV10": [-0.26, 0.13, 11.8, 12.0, 12.2], "optB88-vdW": [-0.25, 0.11, 12.0, 12.2, 12.3], "RPBE": [-0.38, 0.07, 12.3, 12.5, 12.6], "bonds_at_the_saddle": "Rh–C 2.44 Å", "log10_prefactor": 13.1}, {"step": "Rh(acac)(CO)2* → Rh(CO)2* + acac*", "values": "as above"}, {"step": "Rh(acac)(CO)2* → Rh(CH3C(O)CHC(CH2)O)(CO)2* + H*", "values": "as above"}, {"step": "Rh(acac)(CO)2* → Rh(acac)(CO)2(g)", "rev-vdW-DF2": [4.12, 4.12, -25.6, -18.0, -12.7], "r²SCAN+rVV10": [4.77, 4.77, -32.5, -23.7, -17.5], "optB88-vdW": [4.07, 4.07, -25.2, -17.6, -12.3], "RPBE": [1.68, 1.68, 0.3, 3.4, 5.6], "log10_prefactor": 18.2}], "acac*": [{"step": "acac* → CH3C(O)CHC(CH2)O* + H*", "rev-vdW-DF2": [-0.22, 0.56, 7.7, 8.5, 9.0], "r²SCAN+rVV10": [-0.31, 0.52, 8.1, 8.8, 9.3], "optB88-vdW": [-0.15, 0.68, 6.4, 7.4, 8.2], "RPBE": [0.04, 0.82, 4.9, 6.2, 7.1], "bonds_at_the_saddle": "C–H 1.45 Å", "log10_prefactor": 13.4}], "CO*": [{"step": "CO* → C* + O*", "values": "as above"}, {"step": "CO* → CO(g)", "rev-vdW-DF2": [2.17, 2.17, -6.7, -2.8, -0.1], "r²SCAN+rVV10": [2.37, 2.37, -8.8, -4.5, -1.6], "optB88-vdW": [2.11, 2.11, -6.1, -2.3, 0.3], "RPBE": [1.76, 1.76, -2.3, 0.9, 3.0], "log10_prefactor": 16.3}]}, "the_precursor_alone": {"about": "One dose and purge of the precursor on the clean face at 400 °C, in rev-vdW-DF2's simulation.", "gases_given_off_less_taken_up_per_nm2": {"CO(g)": 15, "H2(g)": 14, "Rh(acac)(CO)2(g)": -3.9}, "left_on_each_nm2": {"C2*": 4.2, "C*": 3.1}, "one_of_its_routes": "Rh(acac)(CO)2(g) → Rh(s) + 4 CO(g) + 7/2 H2(g) + 3/2 C2*", "steps": [{"step": "Rh(acac)(CO)2(g) → Rh(acac)(CO)2*", "values": "as above"}, {"step": "Rh(acac)(CO)2* → Rh(CO)2* + acac*", "values": "as above"}, {"step": "acac* → CH3C(O)CHC(CH2)O* + H*", "values": "as above"}, {"step": "CH3C(O)CHC(CH2)O* → CH2C(O)CHC(CH2)O* + H*", "values": "as above"}, {"step": "CH2C(O)CHC(CH2)O* → CH2C(O)CHC(CH)O* + H*", "values": "as above"}, {"step": "CH2C(O)CHC(CH)O* → CH2C(O)CHC(C)O* + H*", "values": "as above"}, {"step": "CH2C(O)CHC(C)O* → CHC(O)CHC(C)O* + H*", "values": "as above"}, {"step": "CHC(O)CHC(C)O* → CC(O)CHC(C)O* + H*", "values": "as above"}, {"step": "CC(O)CHC(C)O* → CHC(C)O* + CCO*", "values": "as above"}, {"step": "Rh(CO)2* → Rh(CO)* + CO*", "values": "as above"}, {"step": "CHC(C)O* → CCO* + CH*", "values": "as above"}, {"step": "Rh(CO)* → Rh* + CO*", "values": "as above"}, {"step": "CCO* → CO* + C*", "times": "2", "rev-vdW-DF2": [-0.96, 0.45, 8.7, 9.5, 10.1], "r²SCAN+rVV10": [-1.08, 0.47, 8.5, 9.4, 10.0], "optB88-vdW": [-0.93, 0.45, 8.7, 9.5, 10.1], "RPBE": [-1.0, 0.44, 8.8, 9.6, 10.2], "bonds_at_the_saddle": "C–C 1.90 Å", "log10_prefactor": 13.5}, {"step": "CO* → CO(g)", "times": "4", "values": "as above"}, {"step": "CH* → C* + H*", "values": "as above"}, {"step": "2 C* → C2*", "times": "3/2", "rev-vdW-DF2": [0.57, 2.02, -8.1, -4.4, -1.8], "r²SCAN+rVV10": [0.72, 2.25, -10.6, -6.4, -3.5], "optB88-vdW": [0.42, 1.91, -7.0, -3.4, -1.0], "RPBE": [0.5, 1.9, -6.9, -3.4, -0.9], "bonds_at_the_saddle": "C–C 1.93 Å", "log10_prefactor": 13.3}, {"step": "2 H* → H2*, with no saddle by assumption", "times": "7/2", "note": "Many starts of H2* fell apart as they relaxed on the learned potential PET-MAD, so the simulation lets it split and rejoin with no saddle, beside any path that has one. DFT didn't test that.", "reaction_energy_eV": {"rev-vdW-DF2": 0.54, "r²SCAN+rVV10": 0.6, "optB88-vdW": 0.52, "RPBE": 0.48}}, {"step": "H2* → H2(g)", "times": "7/2", "rev-vdW-DF2": [0.59, 0.59, 8.3, 9.3, 10.0], "r²SCAN+rVV10": [0.75, 0.75, 6.5, 7.8, 8.7], "optB88-vdW": [0.52, 0.52, 9.0, 9.8, 10.4], "RPBE": [0.38, 0.38, 10.5, 11.1, 11.5], "log10_prefactor": 14.4}, {"step": "Rh* → Rh(s)", "values": "as above"}]}, "by_thermodynamics": {"about": "Each reactant's most favourable overall reaction by itself or with the film, whatever its rate, among the calculated solids and this network's gases, by rev-vdW-DF2's free energy at 300 °C.", "Rh(acac)(CO)2": {"reaction": "Rh(acac)(CO)2(g) → Rh(s) + 13/4 C(s) + 2 CO2(g) + 7/4 CH4(g)", "electronic energy, and free energy at 200, 300 and 400 °C with each gas at 1 bar, in eV": {"rev-vdW-DF2": [-2.56, -4.16, -4.47, -4.76], "r²SCAN+rVV10": [-2.56, -4.16, -4.46, -4.75], "optB88-vdW": [-2.48, -4.07, -4.38, -4.67], "RPBE": [-2.2, -3.8, -4.1, -4.4]}, "agreement": "The functionals agree on the sign at 300 °C, where they differ by up to 0.37 eV, or 9% of its mean size."}, "SiH4": {"reaction": "2 Rh(s) + SiH4(g) → Rh2Si(s) + 2 H2(g)", "electronic energy, and free energy at 200, 300 and 400 °C with each gas at 1 bar, in eV": {"rev-vdW-DF2": [-2.31, -2.84, -2.94, -3.04], "r²SCAN+rVV10": [-2.44, -2.97, -3.07, -3.17], "optB88-vdW": [-2.1, -2.63, -2.73, -2.83], "RPBE": [-2.12, -2.65, -2.75, -2.85]}, "agreement": "The functionals agree on the sign at 300 °C, where they differ by up to 0.34 eV, or 12% of its mean size."}}, "decomposition_in_the_gas": {"method": "Single points in Gaussian bases in our DFT code, on PBE0-D3(BJ) structures, for the single steps that a search with the learned potential OrbMol-v2 found likeliest. Saddles have transition-state theory's rates, and bonds that break without one a ceiling, from rejoining at every collision. The rates are for 10 Pa of the vapour in 100 Pa of N2, and are forward ones alone, so less is lost where the products rejoin. Surfaces, chains and routes of several steps aren't counted, and can be far faster. Against 5 measured rates of silanes' and aluminium alkyls' eliminations at high pressure, the rates were off by a mean factor of 18.1 in ωB97M-V, 19.8 in PBE0-D3(BJ) and 86.0 in r²SCAN-D4. As free-energy barriers, in ωB97M-V, 8 differences between them of over 0.2 eV (0.68 on average) were 29% off, and 100% had the right sign. So ωB97M-V missed our pass mark (tenfold, with differences under 50% off and 85% right in sign). No transition metal's rate was checked, nor the slowing at low pressure. These rates aren't in the simulation.", "Rh(acac)(CO)2": {"no_result": "It isn't given here."}, "SiH4": {"fastest_at_400_°C": "SiH4 → SiH2 + H2", "doubts": ["This molecule is one of the check's. At 837 °C and high pressure, ωB97M-V's rate for single molecules is 7.4 times too slow."], "log10 of the calculated channels' forward rate per second at 200, 300 and 400 °C": {"ωB97M-V": [-13.9, -9.4, -6.3], "PBE0-D3(BJ)": [-14.8, -10.2, -6.9], "r²SCAN-D4": [-15.2, -10.5, -7.2], "ωB97M(2)": [-14.9, -10.2, -7.0], "CCSD(T)": [-14.4, -9.8, -6.7]}}}}, "simulated_growth": {"about": "Simulated every 25 °C. Growth is the metal's atoms a nm² in the last cycle, and counts from 0.15. It's unlimited, as in chemical vapour deposition, if it's over 30 or if a dose of the precursor by itself still deposits over a quarter as much after 200 to 1,900 s of it, on the shared steps, which lack any traps or routes that this cycle's add. That deposit may then still be changing, by tenfold or more. What one reactant deposits otherwise is named at about that share, and etching is a net loss of the metal. Such rates assume an endless supply of gas. Self-limited growth needn't be saturated, since the cycle may clear the residues that stop a reactant by itself. A window is where growth is self-limited, the metal's share of the deposit is within 9 at.% of the film's, the precursor doesn't go on depositing with its residues, and no foreign solid is named. One is named only if it's favoured at the end of every dose (in unlimited growth, of the precursor's), among the elements and the incomplete set of compounds, nearly all binary, that were calculated. The face also has to hold over one atom a nm² of each of its foreign elements, even if only in whole ligands, so a solid may be favoured within a window too. Of several, the one that gains most for each of its atoms is named, though another may be more stable. All four functionals put every checked deposition from a halide, a carbonyl or RuO4 too far uphill, by about half of its enthalpy's mean size, so a lack of growth, or etching, may be false even where they agree.", "doubt": "In the model all sites are alike, and each fragment and top has the best place that was found, so on this face every site can act as the step's edge, and the terraces have no paths of their own. As the precursor lands, a ligand already lets go of much of its hold on the metal, so its binding includes that, and its first barriers aren't those of the whole molecule. Whether a search finds such a form is partly chance, and can make similar precursors' binding differ by over 2 eV. The precursor's carbon has no sink in the model's main runs, so any that stays shuts the face, and limits the growth by assumption. A lack of deposition by the precursor alone, or a window's upper end, is therefore no sign that it's stable. In the other limit, if its carbon can also become graphite with no barrier, which may be too easy, the precursor alone first goes on depositing at 125 °C in rev-vdW-DF2. Only bare C atoms and chains become graphite, so any other fragments can jam the face, and delay that by over 100 K. Near or below the simulated amounts of C* and Si*, DFT's layers rebuild the face or react, so their saturation is unsure, and a real face may go on reacting.", "rev-vdW-DF2": {"outcomes": {"50 to 650 °C": "no growth of Rh, with solid Si favoured"}, "°C": [100, 150, 200, 250, 300, 350, 400], "Rh in a cycle": [0, 0, 0, 0, 0, 0, 0], "Rh from the precursor alone, with no sink for its carbon": [0.0072, 0, 0, 0, 0, 0, 0], "Rh from the precursor alone, if its residues can form solids, and its carbon graphite, with no barrier": [0.021, 5.1, 26, 460, 5600, 45000, 130000], "C left in broken ligands by its first dose": [9.9, 13, 11, 11, 11, 11, 12], "at_400_°C_where_the_cycles_give_no_growth": {"left_on_each_nm2": {"Si*": 24, "C2*": 5.4, "C*": 2.8}, "most_limiting_step": "The face is still slowly filling with C, of which the doses remove less than they bring."}}, "r²SCAN+rVV10": {"outcomes": {"50 to 650 °C": "no growth of Rh, with solid Si favoured"}, "°C": [100, 150, 200, 250, 300, 350, 400], "Rh in a cycle": [0, 0, 0, 0, 0, 0, 0], "Rh from the precursor alone, with no sink for its carbon": [0.0054, 0, 0, 0, 0.0071, 0, 0], "Rh from the precursor alone, if its residues can form solids, and its carbon graphite, with no barrier": [0.01, 0.39, 6.6, 37, 480, 4700, 33000], "C left in broken ligands by its first dose": [12, 12, 13, 11, 11, 11, 12], "at_400_°C_where_the_cycles_give_no_growth": {"left_on_each_nm2": {"Si*": 24, "C2*": 5.3, "C*": 3.2}, "most_limiting_step": "The face is still slowly filling with C, of which the doses remove less than they bring."}}, "optB88-vdW": {"outcomes": {"50 to 650 °C": "no growth of Rh, with solid Si favoured"}, "°C": [100, 150, 200, 250, 300, 350, 400], "Rh in a cycle": [0, 0, 0, 0, 0, 0, 0], "Rh from the precursor alone, with no sink for its carbon": [0, 0, 0, 0, 0, 0, 0], "Rh from the precursor alone, if its residues can form solids, and its carbon graphite, with no barrier": [0, 6.0, 7.6, 58, 850, 9100, 89000], "C left in broken ligands by its first dose": [10, 15, 14, 11, 11, 12, 13], "at_400_°C_where_the_cycles_give_no_growth": {"left_on_each_nm2": {"Si*": 24, "C2*": 5.7, "C*": 2.5}, "most_limiting_step": "None was found within a few cycles, but making C2H2* → C2H2(g) ten times faster both ways helps later. Over the last 20 of 200 more cycles the mean growth is 0.049 with that haste, and 0.00039 without. No other step was followed so long."}}, "RPBE": {"outcomes": {"50 to 75 °C": "no growth of Rh, with solid RhSi favoured", "100 to 250 °C": "no growth of Rh, with solid Rh3Si4 favoured", "275 to 650 °C": "no growth of Rh, with solid Si favoured"}, "°C": [100, 150, 200, 250, 300, 350, 400], "Rh in a cycle": [0, 0, 0, 0, 0, 0, 0], "Rh from the precursor alone, with no sink for its carbon": [0, 0, 0, 0, 0, 0, 0], "Rh from the precursor alone, if its residues can form solids, and its carbon graphite, with no barrier": [0.082, 5.4, 64, 900, 6900, 34000, 100000], "still_changing_in_the_last_cycle": "75 °C", "C left in broken ligands by its first dose": [6.0, 13, 11, 9.6, 9.4, 9.3, 8.9], "at_400_°C_where_the_cycles_give_no_growth": {"left_on_each_nm2": {"Si*": 24, "C*": 6.1, "C2*": 1.4, "Rh*": 0.079}, "most_limiting_step": "The face is still slowly filling with C, of which the doses remove less than they bring."}}, "rev-vdW-DF2, if every adsorbate crowds every other": {"50 to 175 °C": "no growth of Rh, with solid C favoured", "200 to 650 °C": "no growth of Rh, with solid RhSi favoured"}}, "one_simulated_cycle": {"about": "Cycle 100 of rev-vdW-DF2's simulation at 400 °C, on each nm². Only the largest amounts are given.", "doses": [{"dose": "Rh(acac)(CO)2", "gases_given_off_less_taken_up": {"CO(g)": 0.0061, "H2(g)": 0.0052}, "left_after_its_purge": {"Si*": 24, "C2*": 5.4, "C*": 2.8}}, {"dose": "SiH4", "gases_given_off_less_taken_up": {}, "left_after_its_purge": {"Si*": 24, "C2*": 5.4, "C*": 2.8}}]}, "simulated_window_up_to_400_°C": {"rev-vdW-DF2": "none", "r²SCAN+rVV10": "none", "optB88-vdW": "none", "RPBE": "none", "agreement": "No functional has one.", "rev-vdW-DF2, if every adsorbate crowds every other": "none"}}